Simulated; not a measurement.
{"formula": "HfCoNiZn", "space_group": "F-43m", "property": "magnetocrystalline anisotropy and orbital moments", "method": {"name": "r²SCAN with spin–orbit coupling, in the projected form, by second variation, summed by tetrahedra", "program": "dft", "known_error": "On 20 ferromagnetic metals in our tests, given their measured structures and orders, it had the measured easy direction for 16 and the anisotropy constant within a factor of two for 10, but another order can reverse its sign. r²SCAN has no unique form for spins that can tilt. On 60 random magnets with small cells, in the DFT code but with smearing, older PAW data and coarser k-meshes, the spin–orbit part in its multicollinear form, which we trust less, differed from the projected form's by a median of 21%, and had the other sign for 6. In the projected form, second variation came within 10% of self-consistent runs for 56 of the 58 of those that had both."}, "notes": ["With so heavy an element, second variation can be a third off a self-consistent result.", "The anisotropy is for 0 K, and includes the dipolar energy. We haven't tested the orbital moments against measurements.", "The remaining notes are on the crystal's structure and ground state.", "r²SCAN can give a metal moments that are too large, or that the real one lacks, and can choose the wrong order."], "structure": {"cell": {"a": 6.018}, "sites": [["Hf", "4a", 0, 0, 0], ["Co", "4c", 0.25, 0.25, 0.25], ["Ni", "4d", 0.75, 0.75, 0.75], ["Zn", "4b", 0.5, 0.5, 0.5]], "relaxed_in": "r²SCAN", "starting_structure": "a calculated one from the Open Quantum Materials Database"}, "values": {"anisotropy_constant_MJ_per_m3": 0.72, "anisotropy_energy_meV_per_magnetic_atom": 0.25, "easy_axis": "c", "direction_is_clear_of_the_k_point_error": true, "orbital_moments_μB": {"spins along c": {"Co": 0.064, "Ni": 0.031}, "spins along a": {"Co": 0.061, "Ni": 0.011}}}, "ground_state": {"method": "r²SCAN", "program": "dft", "energy_above_hull_meV_per_atom": 0, "magnetic_order": "antiferromagnetic"}, "notes_on_the_results": {"notes": ["In the calculated order, spins are opposed in 2/3 of the Co–Co pairs at 4.26 Å and in none at 6.02 Å. The real crystal's pattern can be another.", "Spin–orbit coupling is added to the collinear state by second variation. In r²SCAN the spin moments within atomic spheres are Co ±1.41, Ni ±0.23 μB.", "The easy axis is c. Spins at right angles to it, along a, cost 0.246 meV per magnetic atom more, so K = 0.72 MJ/m³, to within about 0.07 from the k-points and how they are summed. The order has less symmetry than the crystal, and this is for the domain whose spins are reversed by the shortest step along [011] and kept by that along [110].", "In meV per magnetic atom, the energy along a less that along c is made of +0.256 from spin–orbit coupling in second variation with smearing, +0.000 from removing the smearing and −0.010 from the dipolar fields between the atoms (without a sample's shape). Half the change in each element's spin–orbit energy is Hf +0.248, Co −0.006, Ni +0.019, Zn −0.018. That splits what two elements cause together equally between them, and would add up to the first part if second order were exact.", "Orbital moments are means over a site's atoms, projected on orthogonalised (Löwdin) atomic orbitals, in second variation, and positive where parallel to the atom's spin.", "The dipolar part is summed over the spin density of the run without spin–orbit coupling. It leaves out each atom's field on itself, taking an atom to be all the points that lie nearest to it. With touching spheres as the atoms, it would be −0.009 meV per magnetic atom, in place of −0.010.", "In its projected form, r²SCAN sees the spin density only along the direction that is being tested, so a tilt of the spins away from that direction has no exchange field.", "The finest k-mesh has 11,664 points. The directions' energies are summed on it by tetrahedra, which have no smearing but converge more slowly with the k-mesh. The density, the spin and orbital moments and the elements' shares have a Gaussian smearing of 0.1 eV. The PAW data and the cutoff, of 561 eV, are the defaults of the DFT code."]}, "run_times": {"this_property": ["r²SCAN single point (8 atoms, 432 k-points, spin-polarised): 78 s on 4 vCPUs (Intel Xeon).", "NumPy and SciPy, dipolar sum over the spin density: 8 s on 4 vCPUs (Intel Xeon).", "r²SCAN single point with force-theorem magnetic anisotropy, continued from the converged state, 2 runs (8 atoms, 432 k-points, spin-polarised): 11 min (3,456-point k-mesh for the non-self-consistent bands) and 24 min (11,664-point k-mesh for the non-self-consistent bands) on 4 vCPUs (Intel Xeon).", "Together these used 2.4 vCPU-hours."]}}